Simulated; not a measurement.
{"formula": "NiTaO(PO4)2", "space_group": "Pnma", "property": "band gap", "method": {"name": "HSE06, without phonons or spin–orbit coupling, but for the values that name the coupling", "program": "dft", "known_error": "In our tests on 44 magnetic insulators of 3d metals, HSE06 missed the measured gap, mostly an edge of absorption, by 0.7 eV on average, and was usually too wide."}, "notes": ["HSE06 can hold up moments and open a false gap in a compound that is really a metal, as many with one d electron or a mixed valence are.", "That is with the moments along c, and is only an estimate, since a magnet's band edges may be other states in the two methods.", "The remaining notes are on the crystal's structure and ground state.", "r²SCAN+U can choose the wrong magnetic order, or give one to a crystal that really has none."], "caution": "The crystal's structure or ground state is in some doubt; see the notes after the results.", "values": {"band_gap_eV": 1.35, "gap_type": "direct", "valence_top_at": "Γ", "conduction_bottom_at": "Γ", "least_direct_gap_eV": 1.35, "band_gap_with_spin_orbit_eV": 1.35, "sizes_of_the_largest_moments_within_atomic_spheres_μB": {"Ni": 1.82, "O": 0.36}}, "structure": {"cell": {"a": 14.228, "b": 6.384, "c": 7.691}, "sites": [["Ni", "4a", 0, 0, 0], ["Ta", "4c", 0.1237, 0.25, 0.3491], ["P", "4c", 0.3154, 0.25, 0.3746], ["P", "4c", 0.4388, 0.25, 0.8469], ["O", "4c", 0.0211, 0.25, 0.5254], ["O", "4c", 0.0581, 0.25, 0.1462], ["O", "4c", 0.2454, 0.25, 0.5257], ["O", "4c", 0.247, 0.25, 0.2172], ["O", "4c", 0.4731, 0.25, 0.6594], ["O", "8d", 0.1223, 0.5564, 0.3784], ["O", "8d", 0.1168, 0.563, 0.8687]], "relaxed_in": "r²SCAN+U (U = 2.4 eV on Ni)", "starting_structure": "a calculated one from the Materials Project"}, "ground_state": {"method": "r²SCAN+U", "program": "dft", "energy_above_hull_meV_per_atom": 129, "band_gap_eV": 0.34, "band_gap_with_spin_orbit_eV": 0.34, "magnetic_order": "antiferromagnetic", "kind_of_order_is_decided_in_this_method": false}, "notes_on_the_results": {"notes": ["Spin–orbit coupling doesn't change the gap in r²SCAN+U on this structure, and so is taken not to change HSE06's.", "The coupling changes the ground state's gap by at most a third, and on average narrows its direct gaps by under a third of the least one, so the bands are taken not to be inverted by it.", "The remaining notes are on the crystal's structure and ground state.", "The magnetic order is undecided, since the lowest states are too close to rank with confidence.", "The gap depends on the order: in r²SCAN+U and on the same k-points, another state, with a net moment of 3.0 μB per formula unit, has a gap that is 0.05 eV narrower.", "The ground state's band edges weren't searched for again with spin–orbit coupling, so its gap with that may be too wide."]}, "run_times": {"this_property": ["HSE06 single point with band energies (52 atoms, 18 k-points, bands at 10 k-points, spin-polarised): 3.3 min on 32 vCPUs (Intel Xeon)."]}}